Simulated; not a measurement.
{"property": "hyperfine couplings of a paramagnetic defect, as ESR and ENDOR would see them", "host": "zinc-blende GaP", "formula": "GaP", "defect": "Cd on a site of Ga next to a vacancy of P", "symbol": "Cd_Ga–v_P", "charge": 1, "spin_S": "1/2", "method": "Every coupling is calculated by DFT, and not measured, in the plane-wave PAW program VASP 6.6.1 (a patched build), with the tensors as in Szász, Hornos, Marsman and Gali (Phys. Rev. B 88, 075202). Each is under its method's name: the screened hybrid HSE06; DD-PBE0, an unscreened hybrid with a share of 1/ε∞ = 0.107 of exact exchange (with ε∞ from r²SCAN in our DFT code); the meta-GGA r²SCAN; or the GGA PBEsol. With less exact exchange a trapped carrier tends to spread further. The cell has 216 sites, on r²SCAN's lattice from our DFT code, with one mean-value k-point, a cutoff of 400 eV and the PAW files Cd_GW, Ga_GW and P_GW. The starting structure and the spin came from an earlier search over sites, shapes and spins, in r²SCAN and HSE06 in our DFT code. HSE06 relaxed it at that spin, aiming at forces under 0.05 eV/Å. Each method was then made self-consistent at that one structure and spin, from HSE06's orbitals. To show the one k-point's error, which is probably smaller in the hybrids, PBEsol was also run on a 2×2×2 Monkhorst–Pack mesh. It leaves out the frozen core's polarisation at Cd, Ga and P. No quadrupole coupling is given for Ga, as the field gradient there depends too much on the PAW file or on spin–orbit coupling. The calculation is scalar-relativistic, with no spin–orbit coupling, and so has no g shift and no orbital term. It has no vibrations either. Nuclear spins, moments and abundances are from EasySpin's table, after Stone (IAEA INDC(NDS)-0658 and 0650).", "lab_check": "For nuclei other than transition-metal guests' own, the method passed its check against 73 measured couplings of 45 centres: HSE06's median error in a coupling's size was 7%, with 65 within 30%. DD-PBE0's was 7%, r²SCAN's 10% and PBEsol's 19%. HSE06's median error in 16 measured quadrupole couplings' sizes was 8%, and 58 of 71 centres had the point group of their source's model. Signs weren't checked, and many of the measured values were read from abstracts or from others' tables. Another 8 measured centres have no finished calculation.", "known_error": "In tests in HSE06 on a few centres, the largest coupling of the atom with the most spin changed by up to 7% in a cell twice as large (5 centres, in SiC, AlN, Si₃N₄ and HfO₂), by up to 3% with a higher cutoff and finer grids (9 centres), and by under 1% when relaxed further (10). In the first two of those tests, weaker couplings changed by up to 11% and 6%. All of those were at the Γ point. For five more centres in smaller cells of InGaZnO₄, In₂O₃ and ZnO, three of them at a mean-value point, the higher cutoff and finer grids changed none by over 4%. In narrower gaps the spin reaches further, and the errors are larger: for Se⁺ in Si, in PBEsol, 512 sites on a mesh changed the nearest Si's coupling by about 20%, and a weaker one by over a factor of two. Each PAW file was tested on a few small radicals or free ions, against all-electron X2C in PySCF in the same functional, with the coupling's operator by our own code. Each isotope below has VASP's error in a for the worst test with s-like spin, and for the worst with pure p or d spin, whose a comes from polarisation alone, where there was such a test. Those errors are percentages of the all-electron HSE06 value, and a positive one lies on the side away from zero. With p or d spin, much of r²SCAN's and PBEsol's difference from HSE06 in a is this error in the core's treatment, so b and the atoms' spins compare the functionals more fairly. The field gradients weren't tested in that way. Quadrupole couplings of B, Zn, Ga, Ge and In may be somewhat off. Searching 61 defects again, with three times the random moves, found a lower state at 7 of their 183 stable charges (4%).", "definitions": "Couplings are for H = S·A·I, with the state's whole spin S, and include the sign of the isotope's magnetic moment. The isotropic part a is the contact term. The axial part b is half of the dipolar principal value of largest size, so an axial tensor has a + 2b along its axis and a − b across it. At g = 2, 28.0 MHz splits a line by 1 mT. Vzz is the electric field gradient's principal value of largest size, and η is |Vxx − Vyy|/|Vzz|. In the methods other than HSE06, b and Vzz are from the principal values whose axes lie nearest to HSE06's. An atom's spin is the net spin, in electrons, of all the space that is nearer to it than to any other atom, so a vacancy's is shared among its neighbours. The parts by angular momentum are those within its PAW sphere, which misses much of a diffuse orbital and can take in some of a neighbour's. Places are in Å from the defect's middle. They and the axes are in the Cartesian frame of the primitive cell below. A small v is a vacancy.", "notes": ["In the search this charge was never the lowest, at any Fermi level in the gap, so it would be seen only out of equilibrium, as after light or irradiation."], "structure_in_HSE06": {"in_words": "One Cd lies on a 4-fold site of Ga, with 3 P at 2.49 Å. A 4-fold site of P is empty, 2.28 Å from the Cd.", "atoms_as_element_x_y_z_spin": ["Cd -0.66 -0.65 -0.66 0.13", "P -2.10 0.76 -2.10 0.02", "P 0.76 -2.10 -2.10 0.01", "P -2.10 -2.10 0.76 0.01", "Ga 2.14 2.14 -0.86 0.19", "Ga -0.86 2.15 2.15 0.19", "Ga 2.18 -0.89 2.18 0.15"]}, "spin_on_all_atoms_by_element": {"HSE06": {"Cd": 0.13, "Ga": 0.63, "P": 0.24}, "DD-PBE0": {"Cd": 0.13, "Ga": 0.61, "P": 0.27}, "r²SCAN": {"Cd": 0.12, "Ga": 0.61, "P": 0.27}, "PBEsol": {"Cd": 0.12, "Ga": 0.59, "P": 0.29}, "PBEsol on the mesh": {"Cd": 0.12, "Ga": 0.59, "P": 0.28}}, "isotopes": {"¹¹¹Cd": {"I": "1/2", "γ/2π_MHz/T": -9.069, "natural_abundance_percent": 12.8, "tests_on_radicals": {"with s-like spin": {"all_electron_a_in_HSE06_MHz": -3658, "VASP's_error_percent": {"HSE06": -2, "r²SCAN": -4, "PBEsol": 2}}, "VASP's_error_in_b_in_HSE06_percent": 3}}, "⁶⁹Ga": {"I": "3/2", "γ/2π_MHz/T": 10.248, "Q_barn": 0.171, "natural_abundance_percent": 60.108, "tests_on_radicals": {"with s-like spin": {"all_electron_a_in_HSE06_MHz": 1783, "VASP's_error_percent": {"HSE06": 1, "r²SCAN": -4, "PBEsol": 1}}, "with pure p spin": {"all_electron_a_in_HSE06_MHz": -310, "VASP's_error_percent": {"HSE06": 6, "r²SCAN": 39, "PBEsol": 2}}, "VASP's_error_in_b_in_HSE06_percent": 3}}, "³¹P": {"I": "1/2", "γ/2π_MHz/T": 17.251, "natural_abundance_percent": 100.0, "tests_on_radicals": {"with s-like spin": {"all_electron_a_in_HSE06_MHz": 1159, "VASP's_error_percent": {"HSE06": 2, "r²SCAN": -4, "PBEsol": 3}}, "with pure p spin": {"all_electron_a_in_HSE06_MHz": 131, "VASP's_error_percent": {"HSE06": 14, "r²SCAN": -21, "PBEsol": 31}}, "VASP's_error_in_b_in_HSE06_percent": -1}}}, "about_the_shells": "No symmetry was imposed on the runs. The approximate point group has those of the crystal's operations that keep the nearby atoms within 0.07 Å (0.2 Å in a flexible network, if its bonds match), and the main spins and their couplings within 15%, in HSE06 or on a mesh if one was run. Spins and tensors are averaged over it, since the supercell and its k-point often have less symmetry than the defect. Where they split like nuclei by more than that, the group found is too low. A shell is the nuclei of one element that lie about as far from the defect's middle and whose principal values match within about 5% of the largest, by symmetry or by chance. Its values are their mean, and its place, neighbours and axis are those of one of them. Only the defect's own atoms, those with the most spin and the most strongly coupled are given, and none that lies nearly as close to the defect's image in the next cell. The values are for one frozen structure, whose spin can be gathered on fewer atoms than ESR finds. A real centre that hops or tunnels between like distortions shows their average, and one on another of the host's sites may differ.", "approximate_point_group": "Cs", "shells": [{"nucleus": "¹¹¹Cd", "count": 1, "role": "the defect's own", "place_Å": "-0.66 -0.65 -0.66", "from_the_nearest_atom_with_the_most_spin_Å": 3.96, "neighbours": "3 P at 2.49 Å", "spin_on_each_atom": {"HSE06": 0.132, "DD-PBE0": 0.126, "r²SCAN": 0.12, "PBEsol": 0.123, "PBEsol on the mesh": 0.121}, "spin_in_its_sphere_in_HSE06": {"s": 0.004, "p": 0.027}, "isotropic_a_MHz": {"HSE06": -79.2, "DD-PBE0": -76.3, "r²SCAN": -52.7, "PBEsol": -88.5, "PBEsol on the mesh": -78.2}, "axial_b_MHz": {"HSE06": -26.7, "DD-PBE0": -27.2, "r²SCAN": -26.1, "PBEsol": -27.5, "PBEsol on the mesh": -26.9}, "principal_values_in_HSE06_MHz": [-133, -52.6, -52.5], "axis_of_b_in_HSE06": "0.59 0.55 0.59"}, {"nucleus": "⁶⁹Ga", "count": 2, "role": "the one with the most spin in HSE06", "place_Å": "2.14 2.14 -0.86", "neighbours": "3 P at 2.32 Å", "spin_on_each_atom": {"HSE06": 0.194, "DD-PBE0": 0.184, "r²SCAN": 0.188, "PBEsol": 0.173, "PBEsol on the mesh": 0.17}, "spin_in_its_sphere_in_HSE06": {"s": 0.007, "p": 0.082, "d": 0.002}, "isotropic_a_MHz": {"HSE06": 86.9, "DD-PBE0": 79.2, "r²SCAN": 90.4, "PBEsol": 69.1, "PBEsol on the mesh": 63.8}, "axial_b_MHz": {"HSE06": 33.3, "DD-PBE0": 33.1, "r²SCAN": 34.7, "PBEsol": 31.8, "PBEsol on the mesh": 31.2}, "principal_values_in_HSE06_MHz": [154, 53.7, 53.5], "axis_of_b_in_HSE06": "0.56 0.59 -0.58"}, {"nucleus": "⁶⁹Ga", "count": 1, "place_Å": "2.18 -0.89 2.18", "from_the_nearest_atom_with_the_most_spin_Å": 4.3, "neighbours": "3 P at 2.31 to 2.32 Å", "spin_on_each_atom": {"HSE06": 0.149, "DD-PBE0": 0.143, "r²SCAN": 0.141, "PBEsol": 0.136, "PBEsol on the mesh": 0.146}, "spin_in_its_sphere_in_HSE06": {"s": 0.003, "p": 0.059, "d": 0.002}, "isotropic_a_MHz": {"PBEsol on the mesh": 36.0}, "axial_b_MHz": {"HSE06": 24.2, "DD-PBE0": 24.4, "r²SCAN": 24.7, "PBEsol": 24.0, "PBEsol on the mesh": 26.3}, "principal_values_in_HSE06_MHz": [79.9, 7.52, 7.4], "axis_of_b_in_HSE06": "0.58 -0.58 0.58"}, {"nucleus": "⁶⁹Ga", "count": 2, "place_Å": "4.76 2.03 -3.44", "from_the_nearest_atom_with_the_most_spin_Å": 3.68, "neighbours": "4 P at 2.36 to 2.39 Å", "spin_on_each_atom": {"HSE06": 0.007, "DD-PBE0": 0.007, "r²SCAN": 0.007, "PBEsol": 0.007, "PBEsol on the mesh": 0.007}, "spin_in_its_sphere_in_HSE06": {"s": 0.002, "p": 0.004, "d": 0.001}, "isotropic_a_MHz": {"PBEsol on the mesh": 19.6}, "axial_b_MHz": {"HSE06": 1.88, "DD-PBE0": 1.9, "r²SCAN": 2.06, "PBEsol": 1.82, "PBEsol on the mesh": 1.77}, "principal_values_in_HSE06_MHz": [30.8, 25.5, 24.9], "axis_of_b_in_HSE06": "0.40 0.78 -0.48"}, {"nucleus": "⁶⁹Ga", "count": 2, "place_Å": "4.76 4.75 -0.72", "from_the_nearest_atom_with_the_most_spin_Å": 3.7, "neighbours": "4 P at 2.36 to 2.39 Å", "spin_on_each_atom": {"HSE06": 0.007, "DD-PBE0": 0.007, "r²SCAN": 0.007, "PBEsol": 0.007, "PBEsol on the mesh": 0.007}, "spin_in_its_sphere_in_HSE06": {"s": 0.002, "p": 0.003, "d": 0.001}, "isotropic_a_MHz": {"HSE06": 24.2, "DD-PBE0": 23.7, "PBEsol": 23.5, "PBEsol on the mesh": 17.6}, "axial_b_MHz": {"HSE06": 1.74, "DD-PBE0": 1.72, "r²SCAN": 1.9, "PBEsol": 1.58, "PBEsol on the mesh": 1.57}, "principal_values_in_HSE06_MHz": [27.7, 22.7, 22.2], "axis_of_b_in_HSE06": "-0.41 -0.49 0.77"}, {"nucleus": "⁶⁹Ga", "count": 2, "place_Å": "-3.45 4.76 2.03", "from_the_nearest_atom_with_the_most_spin_Å": 3.68, "neighbours": "4 P at 2.36 to 2.39 Å", "spin_on_each_atom": {"HSE06": 0.006, "DD-PBE0": 0.007, "r²SCAN": 0.007, "PBEsol": 0.007, "PBEsol on the mesh": 0.007}, "spin_in_its_sphere_in_HSE06": {"s": 0.001, "p": 0.004, "d": 0.002}, "isotropic_a_MHz": {"PBEsol": 13.9, "PBEsol on the mesh": 19.9}, "axial_b_MHz": {"HSE06": 1.92, "DD-PBE0": 1.96, "r²SCAN": 2.11, "PBEsol": 1.93, "PBEsol on the mesh": 1.81}, "principal_values_in_HSE06_MHz": [20.3, 14.7, 14.4], "axis_of_b_in_HSE06": "-0.55 0.55 0.63"}, {"nucleus": "³¹P", "count": 2, "place_Å": "0.66 6.10 6.11", "from_the_nearest_atom_with_the_most_spin_Å": 5.8, "neighbours": "4 Ga at 2.36 to 2.37 Å", "spin_on_each_atom": {"HSE06": 0.005, "DD-PBE0": 0.005, "r²SCAN": 0.006, "PBEsol": 0.006, "PBEsol on the mesh": 0.007}, "spin_in_its_sphere_in_HSE06": {"s": 0.001, "p": 0.002}, "isotropic_a_MHz": {"HSE06": 14.4, "r²SCAN": 15.5, "PBEsol": 15.6, "PBEsol on the mesh": 12.5}, "axial_b_MHz": {"HSE06": 1.57, "DD-PBE0": 1.7, "r²SCAN": 1.87, "PBEsol": 1.79, "PBEsol on the mesh": 2.49}, "principal_values_in_HSE06_MHz": [17.5, 13.0, 12.6], "axis_of_b_in_HSE06": "0.51 0.59 0.63"}, {"nucleus": "³¹P", "count": 2, "place_Å": "-4.80 0.65 6.12", "from_the_nearest_atom_with_the_most_spin_Å": 5.79, "neighbours": "4 Ga at 2.36 Å", "spin_on_each_atom": {"HSE06": 0.004, "DD-PBE0": 0.004, "r²SCAN": 0.005, "PBEsol": 0.005, "PBEsol on the mesh": 0.007}, "spin_in_its_sphere_in_HSE06": {"s": 0.001, "p": 0.002}, "isotropic_a_MHz": {"PBEsol": 15.7, "PBEsol on the mesh": 11.9}, "axial_b_MHz": {"HSE06": 1.23, "DD-PBE0": 1.33, "r²SCAN": 1.4, "PBEsol": 1.35, "PBEsol on the mesh": 2.32}, "principal_values_in_HSE06_MHz": [16.7, 13.3, 12.8], "axis_of_b_in_HSE06": "-0.53 -0.59 0.62"}], "agreement_between_methods": {"about": "Each is against HSE06. The overlap is 1 − Σ|s − s′|/Σ(|s| + |s′|) over all atoms, and is 1 where their spins are the same. The counts and the mean are over the shells above that have a principal value of 5 MHz or more in HSE06, and the mean is of the changes' sizes, in the principal value whose axis lies nearest to that of HSE06's largest.", "DD-PBE0": {"overlap_of_the_atoms'_spins": 0.97, "shells_with_the_same_sign_of_a": "8 of 8", "same_strongest_shell": true, "mean_change_in_the_largest_principal_value_percent": 3}, "r²SCAN": {"overlap_of_the_atoms'_spins": 0.97, "shells_with_the_same_sign_of_a": "8 of 8", "same_strongest_shell": true, "mean_change_in_the_largest_principal_value_percent": 7}, "PBEsol": {"overlap_of_the_atoms'_spins": 0.94, "shells_with_the_same_sign_of_a": "8 of 8", "same_strongest_shell": false, "mean_change_in_the_largest_principal_value_percent": 9}}, "host_crystal": {"space_group": "F-43m", "primitive_cell_Å": ["2.7260 -2.7260 0.0000", "-2.7260 0.0000 -2.7260", "2.7260 2.7260 0.0000"], "supercell_matrix": [[-3, -6, -3], [-3, 0, 3], [-3, 0, -3]], "nearest_image_Å": 16.4}, "run_times": ["a rough start in PBEsol or PBEsol+U, an HSE06 relaxation, and the couplings in HSE06 and then in the three other methods, and in PBEsol on a mesh, in VASP (215 atoms): 9,049 s on 32 vCPUs (AMD EPYC)."]}